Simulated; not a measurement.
{"formula": "K2Sc2P2O", "space_group": "I4/mmm", "property": "relaxed structure and formation energy", "method": {"name": "r²SCAN", "program": "dft", "known_error": "On compounds other than oxides and halides in our tests, it missed measured formation enthalpies by 0.06 eV per atom and volumes by 1.6% on average. Its competing phases and elements may have used any of our builds. Put on one zero, their energies agreed within 0.13 meV per atom in nine of ten, but about one magnetic run in fifty ended in another state."}, "notes": ["A learned potential took the relaxation's first steps, and DFT finished it. No distortion of lower symmetry was looked for, except any that an order of spins or orbitals brings, so the crystal may be unstable against one.", "The hull is built from a list of measured and predicted phases of these elements, in the same method. Most of those were relaxed by a learned potential and then loosely by DFT, which in a few left the potential's cell as it was.", "In our tests the cohesive energies of 22 transition metals missed by 0.4 eV per atom on average, and a compound carries its elements' errors in proportion.", "The formation energy is relative to bcc K, hcp Sc (ferromagnetic in r²SCAN, unlike the real metal; the moments lower that metal by about 40 meV per Sc atom), black P (measured enthalpies usually start from red P or else from white P, which lies higher) and O₂ molecules.", "Our list of phases has no other structure of this formula, so none was compared."], "caution": "Some of these results are doubtful; see the notes after them.", "structure": {"cell": {"a": 4.309, "c": 16.529}, "sites": [["K", "4e", 0, 0, 0.1803], ["Sc", "4c", 0, 0.5, 0], ["P", "4e", 0, 0, 0.3957], ["O", "2a", 0, 0, 0]], "relaxed_in": "r²SCAN", "before_relaxation": {"source": "a calculated one from the Alexandria database", "space_group": "I4/mmm", "cell": {"a": 4.331, "c": 16.658}, "sites": [["K", "4e", 0, 0, 0.1796], ["Sc", "4c", 0, 0.5, 0], ["P", "4e", 0, 0, 0.3963], ["O", "2a", 0, 0, 0]]}}, "values": {"formation_energy_eV_per_atom": -1.713, "energy_above_hull_meV_per_atom": 6, "cohesive_energy_eV_per_atom": 4.48, "band_gap_eV": 0.11, "gap_is_direct": false, "least_direct_gap_eV": 0.23, "density_g_per_cm3": 2.66, "volume_Å3_per_atom": 21.92, "magnetic_order": "none", "dimensions_of_bonding": 3, "is_polar": false, "nearest_neighbours_Å": {"Sc–O": 2.15, "Sc–P": 2.76, "K–O": 2.98}, "neighbours": {"K": "1 O at 2.98 Å and 5 P (4 at 3.30 and 1 at 3.56 Å)", "Sc": "2 O at 2.15 Å (180° apart), 4 P at 2.76 Å and 4 Sc at 3.05 Å [ScO₂P₄ octahedron, angles 77 to 103°]", "P": "4 Sc at 2.76 Å and 5 K (4 at 3.30 and 1 at 3.56 Å)", "O": "4 Sc at 2.15 Å and 2 K at 2.98 Å"}, "shortest_distances_of_other_pairs_Å": {"K–Sc": 3.68, "K–K": 3.82}, "lowest_mixture_of_other_formulas": [{"formula": "K3ScP2", "space_group": "Ibam", "share_of_atoms": 0.571, "formation_energy_eV_per_atom": -0.837, "structure_is_by_analogy": true}, {"formula": "Sc2O3", "space_group": "Ia-3", "share_of_atoms": 0.238, "formation_energy_eV_per_atom": -3.857, "structure_is_from": "the Materials Project"}, {"formula": "ScP", "space_group": "Fm-3m", "share_of_atoms": 0.191, "formation_energy_eV_per_atom": -1.693, "structure_is_from": "the Materials Project"}], "energy_above_that_mixture_meV_per_atom": 6}, "notes_on_the_results": {"notes": ["With a gap as narrow as this crystal's, r²SCAN can put the wrong valley lowest, as it does in Ge.", "Through its 4 P and 2 O, Sc shares faces with 4 Sc, edges with 2 Sc, and corners with 2 Sc (Sc–O–Sc 180°). That count leaves out K.", "No moments survive from a start with parallel spins.", "The band gap is indirect, from a point near k = (0.16, 0.14, 0) to Γ. The least direct gap lies at Γ. Here k is in the reciprocal axes of the conventional cell.", "In r²SCAN, a gap as narrow as this crystal's is often half the real one, or less."]}, "run_times": {"relaxation_and_ground_state": ["The learned potential PET-MAD, first guess at the structure, which DFT may not use (7 atoms): 12 s on 4 vCPUs (AMD EPYC).", "r²SCAN single point, 5 runs (7 atoms): from 6 s (243 k-points) to 14 s (64 k-points, spin-polarised) on 4 vCPUs (Intel Xeon), summing to 42 s.", "r²SCAN relaxation (7 atoms, 147 k-points, 4 steps): 11 s on 4 vCPUs (Intel Xeon).", "r²SCAN single point with band energies, 3 runs (7 atoms, 147 k-points): from 7 s (bands at 13 k-points) to 15 s (bands at 88 k-points) on 4 vCPUs (AMD EPYC), summing to 29 s.", "Together these used 6.3 vCPU-minutes."]}}